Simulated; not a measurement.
{"formula": "Ti2FePdSb2", "space_group": "I-42d", "property": "band gap and magnetic moments under pressure", "method": {"name": "r²SCAN, from cells of slightly less and more volume with the shape and atoms relaxed, at 0 K", "program": "dft", "known_error": "In our tests of r²SCAN on nine mostly stiff crystals without moments, the gap's dE/d ln V was on average 1.0 eV from the measured one and its dE/dP 7 meV per GPa, though a soft crystal's error per GPa can be many times that, and those tests say nothing of a magnet's slopes."}, "notes": ["The slopes leave out spin–orbit coupling, which can change them.", "The remaining notes are on the crystal's structure and ground state.", "r²SCAN's large moments can open a gap in a chalcogenide or pnictide of Fe, Co or Ni that is really a metal, as FeSe is, though a real gap may also be over twice as wide.", "r²SCAN can choose the wrong magnetic order, or give one to a crystal that really has none."], "caution": "Some of these results are doubtful; see the notes after them.", "structure": {"cell": {"a": 6.061, "c": 11.979}, "sites": [["Ti", "8d", 0.2342, 0.25, 0.125], ["Fe", "4a", 0, 0, 0], ["Pd", "4b", 0, 0, 0.5], ["Sb", "8d", 0.7635, 0.25, 0.125]], "relaxed_in": "r²SCAN", "starting_structure": "a calculated one from the Open Quantum Materials Database"}, "values": {"gap_slope_with_pressure_meV_per_GPa": null, "gap_slope_with_log_volume_eV": null, "least_direct_gap_slope_with_log_volume_eV": null, "log_moment_slope_with_log_volume": 15.3, "hydrostatic_bulk_modulus_GPa": 106}, "ground_state": {"method": "r²SCAN", "program": "dft", "energy_above_hull_meV_per_atom": 0, "band_gap_eV": 0.48, "band_gap_with_spin_orbit_eV": 0.48, "magnetic_order": "ferrimagnetic"}, "notes_on_the_results": {"notes": ["With 2% less and more volume (steps of 0.02 in ln V), and the shape and atoms relaxed, in the same magnetic order, the pressure changes by +2.22 and −2.02 GPa, which is a bulk modulus of 106 GPa. Each 1% of volume changes a by 0.33% and c by 0.35%.", "The r²SCAN gap changes by +155 meV when squeezed and by −113 meV when stretched. Those make no single slope. The squeezed side alone gives a dE/d ln V of −7.75 eV and the stretched side −5.64, and neither counts as a result.", "The least direct gap changes by +178 meV when squeezed and by −130 meV when stretched. Those make no single slope. The squeezed side alone gives a dE/d ln V of −8.91 eV and the stretched side −6.50, and neither counts as a result.", "The integral of the spin density's size, which is 0.40 μB per atom, changes by −35.79% when squeezed and by +25.35% when stretched, so d ln m/d ln V is 15.29."]}, "run_times": {"this_property": ["r²SCAN relaxation in a fixed cell, 6 runs (12 atoms, 200 k-points, spin-polarised): from 27 s (1 step) to 56 s (4 steps) on 16 vCPUs (AMD EPYC), summing to 3.9 min.", "r²SCAN single point with band energies, 3 runs (12 atoms, 200 k-points, spin-polarised): from 28 s (bands at 34 k-points) to 36 s (bands at 40 k-points) on 16 vCPUs (AMD EPYC), summing to 97 s.", "Together these used 87 vCPU-minutes."]}}